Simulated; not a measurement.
{"material": "amorphous Sr₀.₉La₀.₁O₀.₉N₀.₁ on GaN", "family": "amorphous insulators on GaN and silicon carbide", "design": {"channel": "GaN", "host": "Sr", "guest": "La", "share": 0.1, "nitrogen": 0.1}, "what": "one periodic stack of amorphous Sr₀.₉La₀.₁O₀.₉N₀.₁ and GaN(0001), with two interfaces", "formula": "Ga120La5Sr48H18N127O54", "method": "Quenched from the melt with the learned potential PET-MAD, and partly relaxed in r²SCAN with the channel's inner planes held. The barriers use this stack's line-up, HSE06 edges for the channel, and dielectric-dependent PBE0 edges for the vibrating glass. The channel is two mirrored halves, whose backs are capped with hydrogen and face each other across a gap.", "check_against_measurements": {"summary": "Barriers for holes were compared with 18 photoemission values from three groups, mostly of simple oxides on GaN. A change of insulator within one group's values was 0.63 eV off, against 1.03 eV for predicting no change, but among the metal oxides alone it was hardly better than predicting no change. Barriers for electrons failed the same check (1.6 eV off, no better than no change), and oxynitrides, the interface's own dipole and the other properties are unchecked.", "properties": {"barrier for holes": {"bar": "missed, with an error in a change of 0.63 eV, where 0.5 was allowed and predicting no change gives 1.03", "least_change_taken_as_resolved": "0.65 eV"}}, "failed": {"barrier for electrons": "an error in a change of 1.63 eV, against a bar of 0.50 and 1.60 for predicting no change"}}, "caveats": ["By our own rule, a cell is partly crystallised if its cations' strongest Bragg peak is over half a perfect crystal's. Glassy ones have 0.15 to 0.4 of it, and some lie between.", "The hybrid's gaps of these glasses can miss those of real films by about 2 eV either way. Silica's is 9.9 eV against a measured 8.9 (Afanas'ev and Stesmans, 2000), and MgO's barriers on GaN are 2.3 eV for holes and 0.1 for electrons, against a measured 1.2 and 2.8 (Supardan and colleagues, 2019)."], "caution": "Some of these results are doubtful; see the notes after them.", "quench_ps": 13.8, "partly_crystallised": false, "strongest_bragg_peak_of_the_cations": 0.321, "barriers_ev": {"electrons": null, "holes": null}, "r2scan_gap_at_one_k_point_ev": 0.064, "largest_force_left_ev_angstrom": 0.108, "structure_from_learned_potential": {"lattice_angstrom": [[9.567, 5.524, 0.0], [-9.567, 5.524, 0.0], [0.0, 0.0, 52.825]], "sites_fractional": [["Ga", 0.9974, 0.4981, 0.5351], ["Ga", 0.1787, 0.8412, 0.5311], ["Ga", 0.0058, 0.0025, 0.534], ["Ga", 0.1607, 0.3329, 0.5245], ["Ga", 0.3295, 0.6731, 0.5209], ["Ga", 0.3352, 0.1725, 0.5222], ["Ga", 0.4858, 0.4904, 0.5312], ["Ga", 0.6509, 0.819, 0.5336], ["Ga", 0.4997, 0.0069, 0.5223], ["Ga", 0.6652, 0.339, 0.5325], ["Ga", 0.8353, 0.673, 0.5334], ["Ga", 0.8186, 0.1511, 0.5356], ["N", 0.1585, 0.6646, 0.5185], ["N", 0.3335, 0.006, 0.5159], ["N", 0.1656, 0.1688, 0.5179], ["N", 0.327, 0.5029, 0.5174], ["N", 0.4994, 0.8383, 0.5174], ["N", 0.5013, 0.3369, 0.5171], ["N", 0.6581, 0.658, 0.5203], ["N", 0.828, 0.9898, 0.5219], ["N", 0.6689, 0.1727, 0.5191], ["N", 0.8362, 0.5042, 0.5209], ["N", 0.0073, 0.8384, 0.5204], ["N", 0.9885, 0.3254, 0.5216], ["Ga", 0.1611, 0.6656, 0.4809], ["Ga", 0.3313, 0.9986, 0.4789], ["Ga", 0.1637, 0.1646, 0.4799], ["Ga", 0.3345, 0.4991, 0.4796], ["Ga", 0.5035, 0.8347, 0.4795], ["Ga", 0.5035, 0.3362, 0.4804], ["Ga", 0.667, 0.6661, 0.4827], ["Ga", 0.8328, 0.9987, 0.4836], ["Ga", 0.6708, 0.1711, 0.4814], ["Ga", 0.8342, 0.5019, 0.4832], ["Ga", 0.9997, 0.8337, 0.4828], ["Ga", 0.9954, 0.3327, 0.4822], ["N", 0.0, 0.5, 0.4699], ["N", 0.1667, 0.8333, 0.4699], ["N", 0.0, 0.0, 0.4699], ["N", 0.1667, 0.3333, 0.4699], ["N", 0.3333, 0.6667, 0.4699], ["N", 0.3333, 0.1667, 0.4699], ["N", 0.5, 0.5, 0.4699], ["N", 0.6667, 0.8333, 0.4699], ["N", 0.5, 0.0, 0.4699], ["N", 0.6667, 0.3333, 0.4699], ["N", 0.8333, 0.6667, 0.4699], ["N", 0.8333, 0.1667, 0.4699], ["Ga", 0.0, 0.5, 0.4328], ["Ga", 0.1667, 0.8333, 0.4328], ["Ga", 0.0, 0.0, 0.4328], ["Ga", 0.1667, 0.3333, 0.4328], ["Ga", 0.3333, 0.6667, 0.4328], ["Ga", 0.3333, 0.1667, 0.4328], ["Ga", 0.5, 0.5, 0.4328], ["Ga", 0.6667, 0.8333, 0.4328], ["Ga", 0.5, 0.0, 0.4328], ["Ga", 0.6667, 0.3333, 0.4328], ["Ga", 0.8333, 0.6667, 0.4328], ["Ga", 0.8333, 0.1667, 0.4328], ["N", 0.1667, 0.6667, 0.4207], ["N", 0.3333, 1.0, 0.4207], ["N", 0.1667, 0.1667, 0.4207], ["N", 0.3333, 0.5, 0.4207], ["N", 0.5, 0.8333, 0.4207], ["N", 0.5, 0.3333, 0.4207], ["N", 0.6667, 0.6667, 0.4207], ["N", 0.8333, 1.0, 0.4207], ["N", 0.6667, 0.1667, 0.4207], ["N", 0.8333, 0.5, 0.4207], ["N", 0.0, 0.8333, 0.4207], ["N", 1.0, 0.3333, 0.4207], ["Ga", 0.1667, 0.6667, 0.3836], ["Ga", 0.3333, 1.0, 0.3836], ["Ga", 0.1667, 0.1667, 0.3836], ["Ga", 0.3333, 0.5, 0.3836], ["Ga", 0.5, 0.8333, 0.3836], ["Ga", 0.5, 0.3333, 0.3836], ["Ga", 0.6667, 0.6667, 0.3836], ["Ga", 0.8333, 1.0, 0.3836], ["Ga", 0.6667, 0.1667, 0.3836], ["Ga", 0.8333, 0.5, 0.3836], ["Ga", 0.0, 0.8333, 0.3836], ["Ga", 1.0, 0.3333, 0.3836], ["N", 0.0, 0.5, 0.3715], ["N", 0.1667, 0.8333, 0.3715], ["N", 0.0, 0.0, 0.3715], ["N", 0.1667, 0.3333, 0.3715], ["N", 0.3333, 0.6667, 0.3715], ["N", 0.3333, 0.1667, 0.3715], ["N", 0.5, 0.5, 0.3715], ["N", 0.6667, 0.8333, 0.3715], ["N", 0.5, 0.0, 0.3715], ["N", 0.6667, 0.3333, 0.3715], ["N", 0.8333, 0.6667, 0.3715], ["N", 0.8333, 0.1667, 0.3715], ["Ga", 0.0, 0.5, 0.3345], ["Ga", 0.1667, 0.8333, 0.3345], ["Ga", 0.0, 0.0, 0.3345], ["Ga", 0.1667, 0.3333, 0.3345], ["Ga", 0.3333, 0.6667, 0.3345], ["Ga", 0.3333, 0.1667, 0.3345], ["Ga", 0.5, 0.5, 0.3345], ["Ga", 0.6667, 0.8333, 0.3345], ["Ga", 0.5, 0.0, 0.3345], ["Ga", 0.6667, 0.3333, 0.3345], ["Ga", 0.8333, 0.6667, 0.3345], ["Ga", 0.8333, 0.1667, 0.3345], ["N", 0.1667, 0.6667, 0.3224], ["N", 0.3333, 1.0, 0.3224], ["N", 0.1667, 0.1667, 0.3224], ["N", 0.3333, 0.5, 0.3224], ["N", 0.5, 0.8333, 0.3224], ["N", 0.5, 0.3333, 0.3224], ["N", 0.6667, 0.6667, 0.3224], ["N", 0.8333, 1.0, 0.3224], ["N", 0.6667, 0.1667, 0.3224], ["N", 0.8333, 0.5, 0.3224], ["N", 0.0, 0.8333, 0.3224], ["N", 1.0, 0.3333, 0.3224], ["H", 0.3333, 1.0, 0.3031], ["H", 0.1667, 0.1667, 0.3031], ["H", 0.3333, 0.5, 0.3031], ["H", 0.5, 0.8333, 0.3031], ["H", 0.6667, 0.6667, 0.3031], ["H", 0.6667, 0.1667, 0.3031], ["H", 0.8333, 0.5, 0.3031], ["H", 0.0, 0.8333, 0.3031], ["H", 1.0, 0.3333, 0.3031], ["Ga", 0.9992, 0.516, 0.9995], ["Ga", 0.1772, 0.8367, 0.0073], ["Ga", 0.9845, 0.984, 0.0014], ["Ga", 0.152, 0.3201, 0.9966], ["Ga", 0.3367, 0.66, 0.9961], ["Ga", 0.331, 0.1683, 0.9969], ["Ga", 0.5086, 0.5056, 0.999], ["Ga", 0.6899, 0.8348, 0.0027], ["Ga", 0.514, 0.9962, 0.9965], ["Ga", 0.6683, 0.3399, 0.9962], ["Ga", 0.8355, 0.6873, 0.0033], ["Ga", 0.8328, 0.1724, 0.0089], ["N", 0.1762, 0.6683, 0.0118], ["N", 0.346, 0.0053, 0.0097], ["N", 0.1583, 0.1573, 0.0103], ["N", 0.3272, 0.4893, 0.0093], ["N", 0.5083, 0.8277, 0.0098], ["N", 0.4989, 0.3319, 0.0102], ["N", 0.6632, 0.6631, 0.0158], ["N", 0.8368, 0.0099, 0.0154], ["N", 0.6642, 0.1708, 0.0116], ["N", 0.8296, 0.5091, 0.0114], ["N", 0.0124, 0.836, 0.0151], ["N", 0.9999, 0.3437, 0.0112], ["Ga", 0.1684, 0.6649, 0.0497], ["Ga", 0.3376, 0.004, 0.049], ["Ga", 0.1664, 0.1661, 0.0482], ["Ga", 0.3331, 0.4987, 0.0476], ["Ga", 0.5002, 0.8318, 0.048], ["Ga", 0.5004, 0.3339, 0.0479], ["Ga", 0.665, 0.665, 0.0513], ["Ga", 0.8335, 0.9994, 0.0517], ["Ga", 0.6632, 0.1674, 0.0495], ["Ga", 0.8316, 0.5, 0.0487], ["Ga", 0.0005, 0.8334, 0.0515], ["Ga", 0.0036, 0.3371, 0.0497], ["N", 0.0, 0.5, 0.0613], ["N", 0.1667, 0.8333, 0.0613], ["N", 0.0, 0.0, 0.0613], ["N", 0.1667, 0.3333, 0.0613], ["N", 0.3333, 0.6667, 0.0613], ["N", 0.3333, 0.1667, 0.0613], ["N", 0.5, 0.5, 0.0613], ["N", 0.6667, 0.8333, 0.0613], ["N", 0.5, 0.0, 0.0613], ["N", 0.6667, 0.3333, 0.0613], ["N", 0.8333, 0.6667, 0.0613], ["N", 0.8333, 0.1667, 0.0613], ["Ga", 0.0, 0.5, 0.0983], ["Ga", 0.1667, 0.8333, 0.0983], ["Ga", 0.0, 0.0, 0.0983], ["Ga", 0.1667, 0.3333, 0.0983], ["Ga", 0.3333, 0.6667, 0.0983], ["Ga", 0.3333, 0.1667, 0.0983], ["Ga", 0.5, 0.5, 0.0983], ["Ga", 0.6667, 0.8333, 0.0983], ["Ga", 0.5, 0.0, 0.0983], ["Ga", 0.6667, 0.3333, 0.0983], ["Ga", 0.8333, 0.6667, 0.0983], ["Ga", 0.8333, 0.1667, 0.0983], ["N", 0.1667, 0.6667, 0.1104], ["N", 0.3333, 1.0, 0.1104], ["N", 0.1667, 0.1667, 0.1104], ["N", 0.3333, 0.5, 0.1104], ["N", 0.5, 0.8333, 0.1104], ["N", 0.5, 0.3333, 0.1104], ["N", 0.6667, 0.6667, 0.1104], ["N", 0.8333, 1.0, 0.1104], ["N", 0.6667, 0.1667, 0.1104], ["N", 0.8333, 0.5, 0.1104], ["N", 0.0, 0.8333, 0.1104], ["N", 1.0, 0.3333, 0.1104], ["Ga", 0.1667, 0.6667, 0.1475], ["Ga", 0.3333, 1.0, 0.1475], ["Ga", 0.1667, 0.1667, 0.1475], ["Ga", 0.3333, 0.5, 0.1475], ["Ga", 0.5, 0.8333, 0.1475], ["Ga", 0.5, 0.3333, 0.1475], ["Ga", 0.6667, 0.6667, 0.1475], ["Ga", 0.8333, 1.0, 0.1475], ["Ga", 0.6667, 0.1667, 0.1475], ["Ga", 0.8333, 0.5, 0.1475], ["Ga", 0.0, 0.8333, 0.1475], ["Ga", 1.0, 0.3333, 0.1475], ["N", 0.0, 0.5, 0.1596], ["N", 0.1667, 0.8333, 0.1596], ["N", 0.0, 0.0, 0.1596], ["N", 0.1667, 0.3333, 0.1596], ["N", 0.3333, 0.6667, 0.1596], ["N", 0.3333, 0.1667, 0.1596], ["N", 0.5, 0.5, 0.1596], ["N", 0.6667, 0.8333, 0.1596], ["N", 0.5, 0.0, 0.1596], ["N", 0.6667, 0.3333, 0.1596], ["N", 0.8333, 0.6667, 0.1596], ["N", 0.8333, 0.1667, 0.1596], ["Ga", 0.0, 0.5, 0.1967], ["Ga", 0.1667, 0.8333, 0.1967], ["Ga", 0.0, 0.0, 0.1967], ["Ga", 0.1667, 0.3333, 0.1967], ["Ga", 0.3333, 0.6667, 0.1967], ["Ga", 0.3333, 0.1667, 0.1967], ["Ga", 0.5, 0.5, 0.1967], ["Ga", 0.6667, 0.8333, 0.1967], ["Ga", 0.5, 0.0, 0.1967], ["Ga", 0.6667, 0.3333, 0.1967], ["Ga", 0.8333, 0.6667, 0.1967], ["Ga", 0.8333, 0.1667, 0.1967], ["N", 0.1667, 0.6667, 0.2088], ["N", 0.3333, 1.0, 0.2088], ["N", 0.1667, 0.1667, 0.2088], ["N", 0.3333, 0.5, 0.2088], ["N", 0.5, 0.8333, 0.2088], ["N", 0.5, 0.3333, 0.2088], ["N", 0.6667, 0.6667, 0.2088], ["N", 0.8333, 1.0, 0.2088], ["N", 0.6667, 0.1667, 0.2088], ["N", 0.8333, 0.5, 0.2088], ["N", 0.0, 0.8333, 0.2088], ["N", 1.0, 0.3333, 0.2088], ["H", 0.3333, 1.0, 0.2281], ["H", 0.1667, 0.1667, 0.2281], ["H", 0.3333, 0.5, 0.2281], ["H", 0.5, 0.8333, 0.2281], ["H", 0.6667, 0.6667, 0.2281], ["H", 0.6667, 0.1667, 0.2281], ["H", 0.8333, 0.5, 0.2281], ["H", 0.0, 0.8333, 0.2281], ["H", 1.0, 0.3333, 0.2281], ["O", 0.8791, 0.7492, 0.748], ["O", 0.0686, 0.8231, 0.9271], ["Sr", 0.2463, 0.3292, 0.657], ["O", 0.161, 0.7717, 0.7898], ["O", 0.1713, 0.6952, 0.8734], ["Sr", 0.8944, 0.9468, 0.7806], ["O", 0.3136, 0.1644, 0.9617], ["Sr", 0.2875, 0.6478, 0.7717], ["Sr", 0.1296, 0.1403, 0.8408], ["O", 0.8133, 0.0799, 0.7573], ["O", 0.6488, 0.163, 0.6852], ["O", 0.5412, 0.0889, 0.6216], ["O", 0.7569, 0.4906, 0.6827], ["O", 0.7609, 0.1074, 0.5686], ["La", 0.5776, 0.2767, 0.6523], ["O", 0.5396, 0.4484, 0.7263], ["O", 0.2668, 0.8687, 0.5617], ["O", 0.905, 0.4199, 0.7294], ["O", 0.3279, 0.7327, 0.609], ["Sr", 0.9223, 0.5482, 0.7765], ["Sr", 0.6255, 0.3509, 0.8246], ["O", 0.7215, 0.7483, 0.9191], ["Sr", 0.1226, 0.3529, 0.8883], ["O", 0.9821, 0.4275, 0.9112], ["O", 0.0983, 0.2763, 0.9625], ["Sr", 0.0857, 0.5031, 0.6298], ["Sr", 0.0842, 0.0349, 0.9443], ["N", 0.2363, 0.7525, 0.7263], ["Sr", 0.8485, 0.923, 0.8895], ["Sr", 0.138, 0.6024, 0.8299], ["O", 0.6463, 0.3704, 0.8745], ["Sr", 0.6307, 0.5977, 0.8846], ["Sr", 0.3931, 0.2683, 0.8807], ["O", 0.6674, 0.3819, 0.7753], ["O", 0.9213, 0.8297, 0.6875], ["Sr", 0.8482, 0.929, 0.7228], ["O", 0.2479, 0.4027, 0.6133], ["Sr", 0.06, 0.7322, 0.5864], ["Sr", 0.5862, 0.7879, 0.949], ["Sr", 0.611, 0.1172, 0.8726], ["Sr", 0.3279, 0.6368, 0.6931], ["Sr", 0.2017, 0.9215, 0.754], ["Sr", 0.9213, 0.7541, 0.8285], ["O", 0.593, 0.7813, 0.7145], ["O", 0.5595, 0.5573, 0.9657], ["Sr", 0.3391, 0.4321, 0.9452], ["Sr", 0.2587, 0.2272, 0.5884], ["O", 0.3897, 0.728, 0.8181], ["Sr", 0.9003, 0.5205, 0.8776], ["La", 0.1597, 0.0027, 0.6924], ["O", 0.3752, 0.4815, 0.7738], ["N", 0.2181, 0.8268, 0.7092], ["Sr", 0.4866, 0.9342, 0.5839], ["Sr", 0.8937, 0.3584, 0.6822], ["Sr", 0.6305, 0.5886, 0.7671], ["Sr", 0.8037, 0.633, 0.9467], ["O", 0.1236, 0.3784, 0.8422], ["Sr", 0.0151, 0.2981, 0.7473], ["Sr", 0.8438, 0.6866, 0.6463], ["Sr", 0.2868, 0.5611, 0.5785], ["Sr", 0.6534, 0.3153, 0.7245], ["Sr", 0.6378, 0.1416, 0.7744], ["Sr", 0.8163, 0.9206, 0.5861], ["Sr", 0.3952, 0.7163, 0.8813], ["N", 0.6336, 0.8929, 0.8685], ["O", 0.5778, 0.7738, 0.5661], ["Sr", 0.3579, 0.2812, 0.7517], ["O", 0.8434, 0.7096, 0.5677], ["O", 0.3857, 0.296, 0.835], ["O", 0.3991, 0.4249, 0.5623], ["O", 0.318, 0.1443, 0.6584], ["Sr", 0.6271, 0.5331, 0.5859], ["O", 0.7265, 0.8309, 0.6271], ["La", 0.6457, 0.893, 0.8261], ["N", 0.8426, 0.8409, 0.9773], ["O", 0.6845, 0.3335, 0.9616], ["Sr", 0.8935, 0.315, 0.9498], ["O", 0.0619, 0.4407, 0.7839], ["O", 0.6693, 0.4505, 0.6238], ["O", 0.8521, 0.2876, 0.6381], ["O", 0.6371, 0.3447, 0.5657], ["O", 0.4549, 0.8339, 0.6653], ["O", 0.1078, 0.1098, 0.8897], ["O", 0.1527, 0.9387, 0.8409], ["O", 0.8866, 0.7386, 0.872], ["Sr", 0.4878, 0.1372, 0.9407], ["Sr", 0.308, 0.8907, 0.6413], ["Sr", 0.9502, 0.6499, 0.7133], ["Sr", 0.4822, 0.6824, 0.6346], ["N", 0.3756, 0.4909, 0.8971], ["O", 0.3987, 0.0531, 0.895], ["O", 0.8893, 0.5119, 0.8267], ["O", 0.0545, 0.0513, 0.5673], ["O", 0.4512, 0.0892, 0.7444], ["Sr", 0.5061, 0.955, 0.7098], ["La", 0.1526, 0.8924, 0.8854], ["La", 0.6281, 0.6093, 0.6967], ["O", 0.3338, 0.6483, 0.9609], ["Sr", 0.3548, 0.4785, 0.8194], ["O", 0.4509, 0.5291, 0.6696], ["O", 0.033, 0.5101, 0.5695], ["N", 0.6141, 0.1061, 0.8216], ["N", 0.1291, 0.1031, 0.7276], ["Sr", 0.6915, 0.0321, 0.6488], ["O", 0.9904, 0.5435, 0.9657], ["Sr", 0.9152, 0.2732, 0.8173], ["O", 0.0568, 0.7178, 0.6309], ["Sr", 0.7628, 0.2913, 0.5964], ["Sr", 0.1524, 0.6577, 0.935], ["Sr", 0.339, 0.9356, 0.8204], ["O", 0.9101, 0.0501, 0.8194], ["O", 0.7234, 0.7414, 0.8039], ["O", 0.5508, 0.9924, 0.9625], ["O", 0.1372, 0.4612, 0.671]]}, "structure_after_r2scan": {"lattice_angstrom": [[9.567, 5.524, 0.0], [-9.567, 5.524, 0.0], [0.0, 0.0, 52.825]], "sites_fractional": [["Ga", 0.9997, 0.4981, 0.5353], ["Ga", 0.1866, 0.8423, 0.5286], ["Ga", 0.0152, 0.0026, 0.534], ["Ga", 0.1523, 0.3303, 0.5373], ["Ga", 0.3328, 0.6686, 0.5212], ["Ga", 0.332, 0.1743, 0.5224], ["Ga", 0.4913, 0.4945, 0.5319], ["Ga", 0.6558, 0.8232, 0.5332], ["Ga", 0.4791, 0.9906, 0.5287], ["Ga", 0.6649, 0.3296, 0.5334], ["Ga", 0.8386, 0.6714, 0.5335], ["Ga", 0.8241, 0.1542, 0.5356], ["N", 0.1625, 0.6645, 0.5181], ["N", 0.3322, 0.0103, 0.5145], ["N", 0.1639, 0.1711, 0.5183], ["N", 0.3288, 0.4993, 0.5185], ["N", 0.5008, 0.8367, 0.5172], ["N", 0.5036, 0.3365, 0.5182], ["N", 0.6644, 0.6617, 0.5203], ["N", 0.8344, 0.9908, 0.522], ["N", 0.6574, 0.1569, 0.5208], ["N", 0.8342, 0.5006, 0.5211], ["N", 0.0105, 0.8345, 0.5202], ["N", 0.9862, 0.3271, 0.5209], ["Ga", 0.162, 0.6647, 0.4809], ["Ga", 0.3334, 0.0003, 0.479], ["Ga", 0.1628, 0.167, 0.4816], ["Ga", 0.3322, 0.4958, 0.4817], ["Ga", 0.5037, 0.8361, 0.4805], ["Ga", 0.5038, 0.3362, 0.4813], ["Ga", 0.667, 0.6662, 0.4832], ["Ga", 0.834, 0.9995, 0.4841], ["Ga", 0.6675, 0.1667, 0.4833], ["Ga", 0.8343, 0.5006, 0.4837], ["Ga", 0.0002, 0.8338, 0.4829], ["Ga", 0.9975, 0.3323, 0.484], ["N", 0.0, 0.5, 0.4699], ["N", 0.1667, 0.8333, 0.4699], ["N", 0.0, 0.0, 0.4699], ["N", 0.1667, 0.3333, 0.4699], ["N", 0.3333, 0.6667, 0.4699], ["N", 0.3333, 0.1667, 0.4699], ["N", 0.5, 0.5, 0.4699], ["N", 0.6667, 0.8333, 0.4699], ["N", 0.5, 0.0, 0.4699], ["N", 0.6667, 0.3333, 0.4699], ["N", 0.8333, 0.6667, 0.4699], ["N", 0.8333, 0.1667, 0.4699], ["Ga", 0.0, 0.5, 0.4328], ["Ga", 0.1667, 0.8333, 0.4328], ["Ga", 0.0, 0.0, 0.4328], ["Ga", 0.1667, 0.3333, 0.4328], ["Ga", 0.3333, 0.6667, 0.4328], ["Ga", 0.3333, 0.1667, 0.4328], ["Ga", 0.5, 0.5, 0.4328], ["Ga", 0.6667, 0.8333, 0.4328], ["Ga", 0.5, 0.0, 0.4328], ["Ga", 0.6667, 0.3333, 0.4328], ["Ga", 0.8333, 0.6667, 0.4328], ["Ga", 0.8333, 0.1667, 0.4328], ["N", 0.1667, 0.6667, 0.4207], ["N", 0.3333, 1.0, 0.4207], ["N", 0.1667, 0.1667, 0.4207], ["N", 0.3333, 0.5, 0.4207], ["N", 0.5, 0.8333, 0.4207], ["N", 0.5, 0.3333, 0.4207], ["N", 0.6667, 0.6667, 0.4207], ["N", 0.8333, 1.0, 0.4207], ["N", 0.6667, 0.1667, 0.4207], ["N", 0.8333, 0.5, 0.4207], ["N", 0.0, 0.8333, 0.4207], ["N", 1.0, 0.3333, 0.4207], ["Ga", 0.1667, 0.6667, 0.3836], ["Ga", 0.3333, 1.0, 0.3836], ["Ga", 0.1667, 0.1667, 0.3836], ["Ga", 0.3333, 0.5, 0.3836], ["Ga", 0.5, 0.8333, 0.3836], ["Ga", 0.5, 0.3333, 0.3836], ["Ga", 0.6667, 0.6667, 0.3836], ["Ga", 0.8333, 1.0, 0.3836], ["Ga", 0.6667, 0.1667, 0.3836], ["Ga", 0.8333, 0.5, 0.3836], ["Ga", 0.0, 0.8333, 0.3836], ["Ga", 1.0, 0.3333, 0.3836], ["N", 0.0, 0.5, 0.3715], ["N", 0.1667, 0.8333, 0.3715], ["N", 0.0, 0.0, 0.3715], ["N", 0.1667, 0.3333, 0.3715], ["N", 0.3333, 0.6667, 0.3715], ["N", 0.3333, 0.1667, 0.3715], ["N", 0.5, 0.5, 0.3715], ["N", 0.6667, 0.8333, 0.3715], ["N", 0.5, 0.0, 0.3715], ["N", 0.6667, 0.3333, 0.3715], ["N", 0.8333, 0.6667, 0.3715], ["N", 0.8333, 0.1667, 0.3715], ["Ga", 0.0, 0.5, 0.3345], ["Ga", 0.1667, 0.8333, 0.3345], ["Ga", 0.0, 0.0, 0.3345], ["Ga", 0.1667, 0.3333, 0.3345], ["Ga", 0.3333, 0.6667, 0.3345], ["Ga", 0.3333, 0.1667, 0.3345], ["Ga", 0.5, 0.5, 0.3345], ["Ga", 0.6667, 0.8333, 0.3345], ["Ga", 0.5, 0.0, 0.3345], ["Ga", 0.6667, 0.3333, 0.3345], ["Ga", 0.8333, 0.6667, 0.3345], ["Ga", 0.8333, 0.1667, 0.3345], ["N", 0.1667, 0.6667, 0.3224], ["N", 0.3333, 1.0, 0.3224], ["N", 0.1667, 0.1667, 0.3224], ["N", 0.3333, 0.5, 0.3224], ["N", 0.5, 0.8333, 0.3224], ["N", 0.5, 0.3333, 0.3224], ["N", 0.6667, 0.6667, 0.3224], ["N", 0.8333, 1.0, 0.3224], ["N", 0.6667, 0.1667, 0.3224], ["N", 0.8333, 0.5, 0.3224], ["N", 0.0, 0.8333, 0.3224], ["N", 1.0, 0.3333, 0.3224], ["H", 0.3333, 1.0, 0.3031], ["H", 0.1667, 0.1667, 0.3031], ["H", 0.3333, 0.5, 0.3031], ["H", 0.5, 0.8333, 0.3031], ["H", 0.6667, 0.6667, 0.3031], ["H", 0.6667, 0.1667, 0.3031], ["H", 0.8333, 0.5, 0.3031], ["H", 0.0, 0.8333, 0.3031], ["H", 1.0, 0.3333, 0.3031], ["Ga", 0.9985, 0.5137, 0.9988], ["Ga", 0.1766, 0.836, 0.006], ["Ga", 0.9846, 0.984, 0.001], ["Ga", 0.1506, 0.3193, 0.9971], ["Ga", 0.3358, 0.6592, 0.9961], ["Ga", 0.3303, 0.1685, 0.9971], ["Ga", 0.5092, 0.5067, 0.9989], ["Ga", 0.6896, 0.8336, 0.0012], ["Ga", 0.5154, 0.9956, 0.9965], ["Ga", 0.6667, 0.3388, 0.9966], ["Ga", 0.8353, 0.6871, 0.0027], ["Ga", 0.8328, 0.1714, 0.0084], ["N", 0.1748, 0.6676, 0.0117], ["N", 0.346, 0.0046, 0.0096], ["N", 0.1579, 0.1569, 0.0108], ["N", 0.327, 0.4886, 0.0096], ["N", 0.508, 0.8265, 0.0099], ["N", 0.4984, 0.3324, 0.0105], ["N", 0.6639, 0.6638, 0.0157], ["N", 0.8356, 0.0085, 0.0151], ["N", 0.6647, 0.1702, 0.012], ["N", 0.8299, 0.5091, 0.0112], ["N", 0.013, 0.8358, 0.0149], ["N", 0.9991, 0.343, 0.0118], ["Ga", 0.1682, 0.6651, 0.0492], ["Ga", 0.3374, 0.0035, 0.0485], ["Ga", 0.166, 0.1658, 0.0481], ["Ga", 0.333, 0.4984, 0.0473], ["Ga", 0.5006, 0.8315, 0.0476], ["Ga", 0.5002, 0.3341, 0.0477], ["Ga", 0.6651, 0.6654, 0.0509], ["Ga", 0.8331, 0.9992, 0.0512], ["Ga", 0.6633, 0.1673, 0.0493], ["Ga", 0.8317, 0.5004, 0.0483], ["Ga", 0.0007, 0.8334, 0.051], ["Ga", 0.0032, 0.3371, 0.0495], ["N", 0.0, 0.5, 0.0613], ["N", 0.1667, 0.8333, 0.0613], ["N", 0.0, 0.0, 0.0613], ["N", 0.1667, 0.3333, 0.0613], ["N", 0.3333, 0.6667, 0.0613], ["N", 0.3333, 0.1667, 0.0613], ["N", 0.5, 0.5, 0.0613], ["N", 0.6667, 0.8333, 0.0613], ["N", 0.5, 0.0, 0.0613], ["N", 0.6667, 0.3333, 0.0613], ["N", 0.8333, 0.6667, 0.0613], ["N", 0.8333, 0.1667, 0.0613], ["Ga", 0.0, 0.5, 0.0983], ["Ga", 0.1667, 0.8333, 0.0983], ["Ga", 0.0, 0.0, 0.0983], ["Ga", 0.1667, 0.3333, 0.0983], ["Ga", 0.3333, 0.6667, 0.0983], ["Ga", 0.3333, 0.1667, 0.0983], ["Ga", 0.5, 0.5, 0.0983], ["Ga", 0.6667, 0.8333, 0.0983], ["Ga", 0.5, 0.0, 0.0983], ["Ga", 0.6667, 0.3333, 0.0983], ["Ga", 0.8333, 0.6667, 0.0983], ["Ga", 0.8333, 0.1667, 0.0983], ["N", 0.1667, 0.6667, 0.1104], ["N", 0.3333, 1.0, 0.1104], ["N", 0.1667, 0.1667, 0.1104], ["N", 0.3333, 0.5, 0.1104], ["N", 0.5, 0.8333, 0.1104], ["N", 0.5, 0.3333, 0.1104], ["N", 0.6667, 0.6667, 0.1104], ["N", 0.8333, 1.0, 0.1104], ["N", 0.6667, 0.1667, 0.1104], ["N", 0.8333, 0.5, 0.1104], ["N", 0.0, 0.8333, 0.1104], ["N", 1.0, 0.3333, 0.1104], ["Ga", 0.1667, 0.6667, 0.1475], ["Ga", 0.3333, 1.0, 0.1475], ["Ga", 0.1667, 0.1667, 0.1475], ["Ga", 0.3333, 0.5, 0.1475], ["Ga", 0.5, 0.8333, 0.1475], ["Ga", 0.5, 0.3333, 0.1475], ["Ga", 0.6667, 0.6667, 0.1475], ["Ga", 0.8333, 1.0, 0.1475], ["Ga", 0.6667, 0.1667, 0.1475], ["Ga", 0.8333, 0.5, 0.1475], ["Ga", 0.0, 0.8333, 0.1475], ["Ga", 1.0, 0.3333, 0.1475], ["N", 0.0, 0.5, 0.1596], ["N", 0.1667, 0.8333, 0.1596], ["N", 0.0, 0.0, 0.1596], ["N", 0.1667, 0.3333, 0.1596], ["N", 0.3333, 0.6667, 0.1596], ["N", 0.3333, 0.1667, 0.1596], ["N", 0.5, 0.5, 0.1596], ["N", 0.6667, 0.8333, 0.1596], ["N", 0.5, 0.0, 0.1596], ["N", 0.6667, 0.3333, 0.1596], ["N", 0.8333, 0.6667, 0.1596], ["N", 0.8333, 0.1667, 0.1596], ["Ga", 0.0, 0.5, 0.1967], ["Ga", 0.1667, 0.8333, 0.1967], ["Ga", 0.0, 0.0, 0.1967], ["Ga", 0.1667, 0.3333, 0.1967], ["Ga", 0.3333, 0.6667, 0.1967], ["Ga", 0.3333, 0.1667, 0.1967], ["Ga", 0.5, 0.5, 0.1967], ["Ga", 0.6667, 0.8333, 0.1967], ["Ga", 0.5, 0.0, 0.1967], ["Ga", 0.6667, 0.3333, 0.1967], ["Ga", 0.8333, 0.6667, 0.1967], ["Ga", 0.8333, 0.1667, 0.1967], ["N", 0.1667, 0.6667, 0.2088], ["N", 0.3333, 1.0, 0.2088], ["N", 0.1667, 0.1667, 0.2088], ["N", 0.3333, 0.5, 0.2088], ["N", 0.5, 0.8333, 0.2088], ["N", 0.5, 0.3333, 0.2088], ["N", 0.6667, 0.6667, 0.2088], ["N", 0.8333, 1.0, 0.2088], ["N", 0.6667, 0.1667, 0.2088], ["N", 0.8333, 0.5, 0.2088], ["N", 0.0, 0.8333, 0.2088], ["N", 1.0, 0.3333, 0.2088], ["H", 0.3333, 1.0, 0.2281], ["H", 0.1667, 0.1667, 0.2281], ["H", 0.3333, 0.5, 0.2281], ["H", 0.5, 0.8333, 0.2281], ["H", 0.6667, 0.6667, 0.2281], ["H", 0.6667, 0.1667, 0.2281], ["H", 0.8333, 0.5, 0.2281], ["H", 0.0, 0.8333, 0.2281], ["H", 1.0, 0.3333, 0.2281], ["O", 0.9084, 0.757, 0.751], ["O", 0.0738, 0.8187, 0.9301], ["Sr", 0.2824, 0.3449, 0.6572], ["O", 0.1828, 0.7796, 0.7911], ["O", 0.1659, 0.681, 0.8804], ["Sr", 0.9012, 0.9448, 0.7832], ["O", 0.3109, 0.1655, 0.9624], ["Sr", 0.2975, 0.6622, 0.7686], ["Sr", 0.138, 0.1386, 0.8435], ["O", 0.8581, 0.1253, 0.7714], ["O", 0.6868, 0.1702, 0.6873], ["O", 0.5805, 0.0975, 0.6248], ["O", 0.7936, 0.4973, 0.6843], ["O", 0.7901, 0.1165, 0.5697], ["La", 0.6166, 0.284, 0.6529], ["O", 0.5686, 0.4589, 0.7253], ["O", 0.3319, 0.8882, 0.5558], ["O", 0.9307, 0.4273, 0.7334], ["O", 0.3593, 0.7564, 0.6096], ["Sr", 0.9324, 0.5566, 0.7764], ["Sr", 0.63, 0.3605, 0.8246], ["O", 0.7376, 0.7619, 0.9195], ["Sr", 0.1206, 0.3479, 0.8891], ["O", 0.9624, 0.4019, 0.9108], ["O", 0.092, 0.2716, 0.9637], ["Sr", 0.1213, 0.5259, 0.6303], ["Sr", 0.0829, 0.0368, 0.942], ["N", 0.2643, 0.7628, 0.728], ["Sr", 0.8519, 0.9265, 0.8873], ["Sr", 0.1321, 0.5949, 0.8283], ["O", 0.6444, 0.3755, 0.8755], ["Sr", 0.6333, 0.5991, 0.8865], ["Sr", 0.3961, 0.2713, 0.8808], ["O", 0.6786, 0.3963, 0.7772], ["O", 0.9415, 0.83, 0.689], ["Sr", 0.8878, 0.9317, 0.7237], ["O", 0.2839, 0.4349, 0.6151], ["Sr", 0.0937, 0.7658, 0.5848], ["Sr", 0.5765, 0.7812, 0.9457], ["Sr", 0.6116, 0.1174, 0.8733], ["Sr", 0.358, 0.6503, 0.6947], ["Sr", 0.2203, 0.9251, 0.7533], ["Sr", 0.92, 0.7612, 0.83], ["O", 0.6284, 0.7864, 0.7199], ["O", 0.5596, 0.5613, 0.966], ["Sr", 0.3377, 0.4245, 0.9458], ["Sr", 0.2508, 0.2508, 0.5856], ["O", 0.3913, 0.7177, 0.8262], ["Sr", 0.8974, 0.5125, 0.8764], ["La", 0.1922, 0.0079, 0.6916], ["O", 0.3682, 0.4772, 0.7695], ["N", 0.2484, 0.8423, 0.709], ["Sr", 0.5314, 0.9618, 0.5859], ["Sr", 0.9302, 0.3654, 0.6835], ["Sr", 0.6358, 0.5986, 0.7649], ["Sr", 0.8227, 0.6479, 0.9454], ["O", 0.1181, 0.3674, 0.8437], ["Sr", 0.0531, 0.3181, 0.7517], ["Sr", 0.8751, 0.6954, 0.6463], ["Sr", 0.3266, 0.5876, 0.5779], ["Sr", 0.6847, 0.3281, 0.7232], ["Sr", 0.6528, 0.1619, 0.7757], ["Sr", 0.8332, 0.9154, 0.5855], ["Sr", 0.3873, 0.6935, 0.8747], ["N", 0.6294, 0.8939, 0.8702], ["O", 0.5956, 0.7907, 0.5664], ["Sr", 0.3803, 0.284, 0.7484], ["O", 0.8555, 0.7059, 0.5678], ["O", 0.3854, 0.3013, 0.8346], ["O", 0.4411, 0.4503, 0.5651], ["O", 0.3601, 0.1609, 0.6599], ["Sr", 0.6534, 0.5184, 0.587], ["O", 0.7568, 0.84, 0.628], ["La", 0.6451, 0.8911, 0.8274], ["N", 0.8439, 0.8403, 0.9776], ["O", 0.6766, 0.3252, 0.9624], ["Sr", 0.8809, 0.303, 0.9497], ["O", 0.0883, 0.4579, 0.7888], ["O", 0.719, 0.4611, 0.6252], ["O", 0.8921, 0.2985, 0.6395], ["O", 0.6498, 0.3226, 0.5673], ["O", 0.492, 0.8444, 0.6665], ["O", 0.1062, 0.1069, 0.8935], ["O", 0.1595, 0.9343, 0.844], ["O", 0.8887, 0.7339, 0.8737], ["Sr", 0.4815, 0.1312, 0.9408], ["Sr", 0.3448, 0.9069, 0.6426], ["Sr", 0.9921, 0.6614, 0.7142], ["Sr", 0.5083, 0.6926, 0.6345], ["N", 0.3768, 0.4855, 0.8999], ["O", 0.398, 0.0589, 0.8963], ["O", 0.8899, 0.5242, 0.8282], ["O", 0.0735, 0.0203, 0.5675], ["O", 0.4763, 0.1072, 0.7447], ["Sr", 0.5243, 0.9607, 0.7107], ["La", 0.1553, 0.8837, 0.8874], ["La", 0.6628, 0.6238, 0.6964], ["O", 0.3292, 0.6452, 0.9615], ["Sr", 0.3355, 0.4665, 0.8149], ["O", 0.4845, 0.5446, 0.6697], ["O", 0.0406, 0.5323, 0.5696], ["N", 0.6187, 0.109, 0.8234], ["N", 0.1506, 0.1041, 0.7271], ["Sr", 0.728, 0.0396, 0.6504], ["O", 0.9881, 0.5348, 0.9651], ["Sr", 0.9164, 0.2501, 0.8156], ["O", 0.0904, 0.7438, 0.6292], ["Sr", 0.8146, 0.3123, 0.5962], ["Sr", 0.1499, 0.6398, 0.9324], ["Sr", 0.346, 0.9391, 0.8216], ["O", 0.9149, 0.0239, 0.8252], ["O", 0.7161, 0.7404, 0.8039], ["O", 0.5581, 0.9931, 0.963], ["O", 0.1718, 0.4788, 0.6716]]}, "definitions": "The barrier for holes is the channel's valence edge less the insulator's, and that for electrons is the insulator's conduction edge less the channel's. By our own rule, the glass's valence edge passes over one filled level for every 20 anions, which in oxides usually puts it 0.2 to 0.7 eV under the highest, and with nitrogen can put it further. Its conduction edge passes over up to as many empty levels that are spread over fewer than ten atoms.", "notes_on_the_results": {"known_limit": "Against 12 measured cases on GaN and SiC, ten of this method's conduction edges were within about 0.8 eV, as often high as low. MgO's was about 3 eV too low, and that of an oxide of Al and Ti 1.5 eV too high. So a change in the barrier for electrons between insulators was no better than predicting none. ", "why_null": "Most of this design's stacks have no gap, so charge can cross their interfaces and pin the line-up. The mean barriers are left null, as are those of each stack with no gap."}, "run_times": ["r²SCAN and HSE06 on the channel's crystal (4 atoms): 11 s on 16 vCPUs (Intel Xeon).", "melt, quench and vibrations of the glass with PET-MAD, 6 runs (100 atoms): 1,934 to 2,288 s each on 4 vCPUs (AMD EPYC).", "r²SCAN relaxation of the glass in the DFT code, 5 runs (100 atoms): 324 to 1,024 s each on 16 vCPUs (Intel Xeon).", "levels of the glass in the DFT code, once with HSE06 and twice with dielectric-dependent PBE0, 5 runs (100 atoms): 386 to 918 s each on 16 vCPUs (AMD EPYC, Intel Xeon).", "r²SCAN relaxation of the glass in the DFT code, with no result: 416 s on 16 vCPUs (Intel Xeon).", "melt and quench of the insulator on the channel with PET-MAD, 10 runs (282 atoms): 1,348 to 2,188 s each on 16 vCPUs (AMD EPYC).", "r²SCAN relaxation of the stack in the DFT code, 10 runs (372 atoms): 575 to 3,133 s each on 16 vCPUs (Intel Xeon)."]}